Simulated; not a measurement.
{"formula": "Ba5IrAu2", "space_group": "C2/c", "property": "relaxed structure and formation energy", "method": {"name": "r²SCAN", "program": "our DFT code", "known_error": "On alloys and other crystals with few anions or none in our tests, it missed measured formation enthalpies by 0.05 eV per atom and volumes by 1.5% on average. Its competing phases and elements may have used any of our builds. Put on one zero, their energies agreed within 0.13 meV per atom in nine of ten, but about one magnetic run in fifty ended in another state."}, "notes": ["A learned potential took the relaxation's first steps, and DFT finished it. No distortion of lower symmetry was looked for, except any that an order of spins or orbitals brings, so the crystal may be unstable against one.", "The values with spin–orbit coupling rest on a further run, with no atom moved. All the others leave it out. In our tests on six compounds, our DFT code and VASP differed by 0.01 eV per atom on average in the coupling's effect on the formation energy.", "The hull is built from a list of measured and predicted phases of these elements, in the same method. Most of those were relaxed by a learned potential and then loosely by DFT, which in a few left the potential's cell as it was.", "In our tests the cohesive energies of 22 transition metals missed by 0.4 eV per atom on average, and a compound carries its elements' errors in proportion.", "The states at the Fermi level are averaged over about 0.1 eV.", "A label such as Ba1 counts that element's sites, in the structure's order.", "The formation energy is relative to bcc Ba, fcc Ir and fcc Au.", "Our list of phases has no other structure of this formula, so none was compared."], "values": {"formation_energy_eV_per_atom": -0.483, "energy_above_hull_meV_per_atom": 34, "cohesive_energy_eV_per_atom": 3.5, "band_gap_eV": 0.0, "states_at_fermi_level_per_eV_per_atom": 0.54, "unenhanced_sommerfeld_coefficient_mJ_per_K2_per_mol_of_atoms": 1.27, "density_g_per_cm3": 6.69, "volume_Å3_per_atom": 39.51, "magnetic_order": "none", "formation_energy_with_spin_orbit_eV_per_atom": -0.463, "band_gap_with_spin_orbit_eV": 0.0, "states_at_fermi_level_with_spin_orbit_per_eV_per_atom": 0.53, "dimensions_of_bonding": 3, "is_polar": false, "nearest_neighbours_Å": {"Ba–Ir": 3.03, "Ba–Au": 3.28}, "neighbours": {"Ba1": "4 Au (2 at 3.28 and 2 at 3.34 Å) and 2 Ba at 4.04 Å", "Ba2": "1 Ir at 3.03 Å and 3 Au (1 at 3.31, 1 at 3.38 and 1 at 4.05 Å)", "Ba3": "2 Ir at 3.03 and 3.11 Å (140° apart), 3 Au (1 at 3.54, 1 at 3.55 and 1 at 4.09 Å) and 1 Ba at 4.04 Å", "Ir": "6 Ba (4 at 3.03 and 2 at 3.11 Å) [octahedron]", "Au": "8 Ba (6 at 3.28 to 3.55 and 2 at 4.05 to 4.09 Å)"}, "lowest_mixture_of_other_formulas": [{"formula": "Ba8IrAu3", "space_group": "C222", "share_of_atoms": 0.722, "formation_energy_eV_per_atom": -0.504, "structure_is_from": "Alexandria"}, {"formula": "BaAu", "space_group": "Pnma", "share_of_atoms": 0.139, "formation_energy_eV_per_atom": -0.789, "structure_is_from": "the Materials Project"}, {"formula": "Ba8Ir7", "space_group": "P-6m2", "share_of_atoms": 0.139, "formation_energy_eV_per_atom": -0.312, "structure_is_from": "our own calculations"}], "energy_above_that_mixture_meV_per_atom": 34}, "structure": {"cell": {"a": 19.15, "b": 7.773, "c": 8.554, "beta": 96.86}, "sites": [["Ba", "4e", 0, 0.0694, 0.25], ["Ba", "8f", 0.102, 0.3882, 0.9209], ["Ba", "8f", 0.2126, 0.0686, 0.3029], ["Ir", "4c", 0.25, 0.25, 0], ["Au", "8f", 0.0958, 0.2088, 0.568]], "relaxed_in": "r²SCAN", "before_relaxation": {"source": "a calculated one from the Alexandria database", "space_group": "C2/c", "cell": {"a": 19.382, "b": 7.827, "c": 8.66, "beta": 96.81}, "sites": [["Ba", "4e", 0, 0.072, 0.25], ["Ba", "8f", 0.1015, 0.39, 0.9213], ["Ba", "8f", 0.2125, 0.0729, 0.3046], ["Ir", "4c", 0.25, 0.25, 0], ["Au", "8f", 0.0965, 0.2067, 0.5701]]}}, "notes_on_the_results": {"notes": ["The relaxed crystal is itself among the listed phases, one from Alexandria.", "No lower state came from starting with parallel spins."]}, "run_times": {"relaxation_and_ground_state": ["The learned potential PET-MAD, first guess at the structure, which DFT may not use (16 atoms): 12 s on 4 vCPUs (AMD EPYC).", "Our DFT code, r²SCAN single point, 2 runs (16 atoms): 16 s (50 k-points, light settings) and 2.4 min (18 k-points, spin-polarised) on 4 vCPUs.", "Our DFT code, r²SCAN single point, 2 runs (16 atoms, 50 k-points, spin-polarised, light settings): 13 to 36 s each on 16 vCPUs.", "Our DFT code, r²SCAN relaxation, 2 runs (16 atoms): 41 s (72 k-points, 6 steps) and 42 s (162 k-points, 2 steps) on 16 vCPUs (Intel Xeon).", "Our DFT code, r²SCAN single point with band energies (16 atoms, 72 k-points, bands at 130 k-points): 28 s on 16 vCPUs (AMD EPYC).", "Our DFT code, r²SCAN single point with density of states (16 atoms, 36 k-points, 288-point k-mesh for the density of states): 58 s on 16 vCPUs (Intel Xeon).", "Our DFT code, r²SCAN+SOC single point with density of states (16 atoms, 36 k-points, 288-point k-mesh for the density of states): 1.7 min on 16 vCPUs (Intel Xeon).", "Together these used 96 vCPU-minutes."]}}